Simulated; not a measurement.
{"formula": "Fe2CoIr5", "space_group": "I4/mmm", "property": "altermagnetism and spin splitting", "method": {"name": "r²SCAN", "program": "dft", "known_error": "Its classing of a given order agreed with a second analysis for all 137 antiferromagnets in our tests, so it is as sure as the calculated order and structure."}, "notes": ["The values leave out spin–orbit coupling.", "The remaining notes are on the crystal's structure and ground state.", "r²SCAN puts the magnetic metals Cr, Fe and Co too low in energy beside many of their compounds, so one that has been made can seem unstable, most of all where that element is among its competing phases.", "r²SCAN can give a metal moments that are too large, or that the real one lacks, and can choose the wrong order."], "values": {"is_altermagnet": false, "largest_spin_moment_within_a_sphere_μB": 3.15}, "structure": {"cell": {"a": 5.385, "c": 7.411}, "sites": [["Fe", "4c", 0, 0.5, 0], ["Co", "2a", 0, 0, 0], ["Ir", "2b", 0, 0, 0.5], ["Ir", "8f", 0.25, 0.25, 0.25]], "relaxed_in": "r²SCAN", "starting_structure": "a calculated one from the Alexandria database"}, "ground_state": {"method": "r²SCAN", "program": "dft", "energy_above_hull_meV_per_atom": 51, "magnetic_order": "antiferromagnetic"}, "notes_on_the_results": {"notes": ["In the calculated order, spins are parallel out to 2.69 Å, and opposed in all of the Fe–Fe pairs at 3.71 Å and in none at 3.81 Å. The real crystal's pattern can be another.", "It isn't an altermagnet, since a translation takes one spin's atoms to the other's, which makes the two spins' bands the same at every k-point. None of the orders that were searched is one."]}}